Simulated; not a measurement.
{"formula": "KErW2O8", "space_group": "C2/c", "property": "band gap", "method": {"name": "HSE06, without phonons or spin–orbit coupling, but for the values that name the coupling", "program": "our DFT code"}, "notes": ["HSE06's band edges were sought on its k-mesh, at points where the ground state's bands lie at or near their edges, and where its own levels pointed to a narrower gap. So a place that symmetry doesn't fix is usually taken from those bands, and is only rough.", "Real 4f levels can lie within the gap, and absorb light below it.", "Coordinates of k are in the reciprocal axes of the conventional cell.", "The remaining notes are on the crystal's structure and ground state.", "Er is calculated as trivalent, with its 4f electrons held in the core, so their moment and levels are left out. Its PAW file is pslibrary's, regenerated with an added f projector that was set by agreement with VASP.", "The ground state's values with spin–orbit coupling are our DFT code's without it, plus the changes that VASP finds in r²SCAN, since our DFT code can't add it with our PAW files that hold 4f electrons in the core."], "values": {"band_gap_eV": 5.12, "gap_type": "indirect, but nearly direct", "valence_top_at": "zone-boundary point k = (0, 1, 0)", "conduction_bottom_at": "near k = (0, 0.53, 0)", "least_direct_gap_eV": 5.15, "least_direct_gap_at": "zone-boundary point k = (0, 1, 0)", "band_gap_with_spin_orbit_eV": 5.07, "least_direct_gap_with_spin_orbit_eV": 5.1}, "structure": {"cell": {"a": 10.614, "b": 10.287, "c": 7.516, "beta": 130.8}, "sites": [["K", "4e", 0, 0.2006, 0.25], ["Er", "4e", 0, 0.7722, 0.25], ["W", "8f", 0.1974, 0.5005, 0.7361], ["O", "8f", 0.0232, 0.391, 0.9692], ["O", "8f", 0.125, 0.0825, 0.6885], ["O", "8f", 0.1918, 0.4236, 0.4443], ["O", "8f", 0.2235, 0.1579, 0.1231]], "relaxed_in": "r²SCAN", "starting_structure": "a calculated one from the Materials Project"}, "ground_state": {"method": "r²SCAN", "program": "our DFT code", "energy_above_hull_meV_per_atom": 0, "band_gap_eV": 4.07, "band_gap_with_spin_orbit_eV": 4.02, "magnetic_order_without_4f_moments": "none"}, "notes_on_the_results": {"notes": ["At their nearest, the two edges' k-points lie 0.29 Å⁻¹ apart.", "The gap with spin–orbit coupling is HSE06's, less the 0.05 eV that the coupling takes from the gap in VASP's r²SCAN on this structure. That is only an estimate. The least direct gap with it is estimated in the same way. The coupling can't be added in our DFT code, since our PAW files with 4f electrons in the core are only scalar-relativistic."], "on_the_method": {"known_error": "In our tests on 35 oxides of early transition metals to which it gave over 4 eV, HSE06's gap was always wider than the measured one, mostly an edge of absorption, by 1.0 eV on average."}}, "run_times": {"this_property": ["Our DFT code, HSE06 single point with band energies (24 atoms, 16 k-points, bands at 4 k-points): 89 s on 16 vCPUs (AMD EPYC)."]}}